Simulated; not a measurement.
{"formula": "CaPuO2(SeO3)2", "space_group": "P-1", "property": "relaxed structure and formation energy", "method": {"name": "r²SCAN+U (U = 1 eV on Pu)", "program": "dft", "known_error": "On 18 oxides and halides of Np and Pu in our tests, each left out of the fit of its elements' energies, it missed measured formation enthalpies by 0.04 eV per atom on average, but, partly against estimated enthalpies, it put some halides 0.05 to 0.27 too low."}, "notes": ["A learned potential took the relaxation's first steps, and DFT finished it. No distortion of lower symmetry was looked for, except any that an order of spins or orbitals brings, so the crystal may be unstable against one.", "The values with spin–orbit coupling rest on a further run, with no atom moved and the spins started along c. All the others leave it out.", "The hull is built from a list of measured and predicted phases of these elements, in the same method. Most of those were relaxed by a learned potential and then loosely by DFT, which in a few left the potential's cell as it was.", "The energies of the metals with a U, and of O₂, F₂ and Cl₂, each have a shift that is fitted to measured formation enthalpies.", "The density takes Pu's mass number as 244.", "A label such as Se1 counts that element's sites, in the structure's order.", "The formation energy is relative to fcc Ca, Pu's fitted energy, trigonal Se and O₂'s fitted energy.", "Our list of phases has no other structure of this formula, so none was compared.", "The moments on plutonium are the spins alone, without the orbital moment, which opposes the spin and is usually as large or larger. The real moments on plutonium, and their order, may be quite different, or they may vanish.", "Plutonium has no stable isotope, so this crystal is radioactive.", "The formation energy isn't corrected for spin–orbit coupling.", "In our tests on NpO₂ and PuO₂, the gap in r²SCAN+U was 0.9 to 1.4 eV too narrow (against the measured gaps in McCleskey et al., J. Appl. Phys. 113, 013515, 2013).", "r²SCAN+U can choose the wrong magnetic order, or give one to a crystal that really has none."], "caution": "Some of these results are doubtful; see the notes after them.", "values": {"formation_energy_eV_per_atom": -2.035, "energy_above_hull_meV_per_atom": 50, "band_gap_eV": 1.52, "gap_is_direct": false, "least_direct_gap_eV": 1.58, "density_g_per_cm3": 5.11, "volume_Å3_per_atom": 15.45, "magnetic_order": "ferromagnetic", "kind_of_order_is_decided_in_this_method": false, "net_moment_μB_per_formula_unit": 2.0, "band_gap_with_spin_orbit_eV": 1.53, "dimensions_of_bonding": 3, "is_polar": false, "nearest_neighbours_Å": {"Se–O": 1.67, "Pu–O": 1.74, "Ca–O": 2.33}, "neighbours": {"Ca": "8 O at 2.33 to 2.67 Å", "Pu": "7 O (2 at 1.74 to 1.76 and 5 at 2.31 to 2.53 Å, the nearest two 179° apart)", "Se1 and Se2": "3 O at 1.67 to 1.77 Å [SeO₃ trigonal pyramid]", "O1": "1 Se at 1.77 Å, 1 Pu at 2.31 Å and 2 Ca at 2.64 and 2.67 Å", "O2": "1 Pu at 1.74 Å", "O3": "1 Se at 1.71 Å, 1 Ca at 2.44 Å and 1 Pu at 2.44 Å", "O4 and O8": "1 Se at 1.67 to 1.68 Å and 2 Ca at 2.33 to 2.40 Å", "O5": "1 Se at 1.69 Å and 1 Pu at 2.31 Å", "O6": "1 Pu at 1.76 Å and 1 Ca at 2.67 Å", "O7": "1 Se at 1.72 Å and 2 Pu at 2.39 and 2.53 Å"}, "shortest_distances_of_other_pairs_Å": {"Ca–Ca": 3.79}, "lowest_mixture_of_other_formulas": [{"formula": "CaSeO4", "space_group": "Cmce", "share_of_atoms": 0.5, "formation_energy_eV_per_atom": -1.914, "structure_is_from": "the Materials Project"}, {"formula": "Pu(SeO3)2", "space_group": "P2_1/c", "share_of_atoms": 0.375, "formation_energy_eV_per_atom": -1.806, "structure_is_from": "the Materials Project"}, {"formula": "PuO2", "space_group": "Fm-3m", "share_of_atoms": 0.125, "formation_energy_eV_per_atom": -3.613, "structure_is_from": "the Materials Project"}], "energy_above_that_mixture_meV_per_atom": 50}, "structure": {"cell": {"a": 5.633, "b": 6.638, "c": 11.071, "alpha": 104.5, "beta": 94.29, "gamma": 110.04}, "sites": [["Ca", "2i", 0.1661, 0.2538, 0.4453], ["Pu", "2i", 0.3366, 0.741, 0.8301], ["Se", "2i", 0.1915, 0.1916, 0.8734], ["Se", "2i", 0.2334, 0.7039, 0.354], ["O", "2i", 0.0576, 0.5098, 0.6439], ["O", "2i", 0.0697, 0.6552, 0.9018], ["O", "2i", 0.1557, 0.9725, 0.7445], ["O", "2i", 0.1881, 0.9121, 0.4597], ["O", "2i", 0.3907, 0.414, 0.8354], ["O", "2i", 0.3976, 0.1757, 0.2461], ["O", "2i", 0.3993, 0.1294, 0.9661], ["O", "2i", 0.4241, 0.6195, 0.4356]], "relaxed_in": "r²SCAN+U (U = 1 eV on Pu)", "before_relaxation": {"source": "a guess, made by putting other elements into another crystal's structure, and relaxing or resizing it with learned potentials", "space_group": "P-1", "cell": {"a": 5.639, "b": 6.692, "c": 11.162, "alpha": 103.95, "beta": 93.74, "gamma": 110.69}, "sites": [["Ca", "2i", 0.1709, 0.2479, 0.4396], ["Pu", "2i", 0.3286, 0.7404, 0.8337], ["Se", "2i", 0.1911, 0.1862, 0.8724], ["Se", "2i", 0.2319, 0.6995, 0.3534], ["O", "2i", 0.0561, 0.5196, 0.6485], ["O", "2i", 0.0558, 0.6544, 0.9062], ["O", "2i", 0.159, 0.9737, 0.7434], ["O", "2i", 0.1747, 0.9028, 0.4543], ["O", "2i", 0.3805, 0.416, 0.8353], ["O", "2i", 0.4029, 0.1815, 0.2452], ["O", "2i", 0.4091, 0.1292, 0.9606], ["O", "2i", 0.4209, 0.6235, 0.4411]]}}, "notes_on_the_results": {"notes": ["The lowest orders that were compared lie within 1 meV per magnetic atom of each other, so in this method the crystal would order only below about 10 K, if at all, unless other pairs of spins couple more strongly.", "Through its 8 O, Ca shares edges with 3 Ca, 1 Pu and 2 Se, and corners with 2 Pu and 3 Se. Through its 7 O, Pu shares edges with 1 Ca, 1 Pu and 1 Se, and corners with 2 Ca and 3 Se. Through its 3 O, Se1 shares an edge with 1 Pu, and corners with 1 Ca and 2 Pu. Through its 3 O, Se2 shares edges with 2 Ca, and corners with 2 Ca and 1 Pu.", "The relaxed crystal is itself among the listed phases, one built by analogy with a form of CaUSe₂O₈.", "The magnetic order is undecided, since the lowest states are too close to rank with confidence.", "Occupations of the f shells' natural orbitals, out of 1 for each spin, with U = 1 eV on Pu: Pu, majority 0.99 × 2, 0.68, 0.36 × 2, 0.10, 0.08 and minority 0.61, 0.26, 0.25, 0.10, 0.07, 0.03, 0.01. These 5f orbitals are found without spin–orbit coupling, which would mix them, so the real states are combinations of them.", "The electrons with a U may settle in several states, and this is the lowest that a search found in this cell.", "The band gap is indirect, from the zone-boundary point k = (0, 0.5, −0.5) to the zone-boundary point k = (0.5, 0, −0.5). Both edges of the gap belong to the majority spin. The least direct gap within one spin lies at a point near k = (0.09, 0.29, −0.37). Here k is in the reciprocal axes of the conventional cell."]}, "run_times": {"relaxation_and_ground_state": ["The learned potential PET-OMat, first guess at the structure, which DFT may not use (24 atoms): 14 s on 4 vCPUs (AMD EPYC).", "r²SCAN+U single point, 29 runs (spin-polarised): from 15 s (24 atoms, 30 k-points, light settings) to 9.8 min (48 atoms, 60 k-points) on 16 vCPUs, summing to 33 min.", "r²SCAN+U single point (24 atoms, 24 k-points, light settings): 46 s on 4 vCPUs (Intel Xeon).", "r²SCAN+U search for the lowest filling of the orbitals, 2 runs (24 atoms, 8 k-points, spin-polarised, light settings): 90 to 94 s each on 4 vCPUs (Intel Xeon).", "r²SCAN+U relaxation (24 atoms, 24 k-points, spin-polarised, 10 steps): 3.3 min on 16 vCPUs (Intel Xeon).", "r²SCAN+U single point with band energies, 4 runs (24 atoms, spin-polarised): from 21 s (18 k-points, bands at 19 k-points) to 3.1 min (120 k-points, bands at 52 k-points) on 16 vCPUs, summing to 8.8 min.", "r²SCAN+U+SOC single point with band energies (24 atoms, 18 k-points, bands at 19 k-points): 6.2 min on 16 vCPUs (Intel Xeon).", "Together these used 14 vCPU-hours."]}}